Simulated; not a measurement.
{"material": "GaAs/Zn₀.₃₇₅Mg₀.₆₂₅S on GaAs(110)", "family": "junctions between semiconductors of different families", "design": {"substrate": "GaAs", "face": "110", "first": "GaAs", "second": "Zn0.375Mg0.625S"}, "junction": "GaAs/Zn₀.₃₇₅Mg₀.₆₂₅S on GaAs(110)", "substrate": "GaAs", "face": "110", "method": "VASP. Each layer is strained to the substrate's lattice and relaxed in r²SCAN+rVV10. Its band edges are HSE06's, plus the shift that spin–orbit coupling gives the valence edge in r²SCAN. A superlattice of the two, relaxed in r²SCAN, lines them up. An alloy's conduction edge is the centre of its lowest unfolded valley. Its valence edge comes from the centre of its cell's three top levels, split again by the standard three-band formula, with its parents' calculated splitting under this strain and the cell's own strength of spin–orbit coupling.", "check_against_measurements": {"summary": "Against 14 measured junctions between families, the barrier for holes missed by 0.38 eV on average and by up to 0.75. Ten have germanium or its tin alloy as one side, six of them from one laboratory, and all ten steps came out too large in size. Only two join a III–V to a II–VI, and both came out about 0.2 eV too small. The other two, with silicon and copper chloride, came out 0.6 eV too small, and silicon-rich layers were left out of these rules after that was seen. Ten were measured on (001), where the offset depends on the interface's make-up, and all were calculated on (110). Barriers for electrons missed by 0.34 on average, their changes were no better than predicting none, and the gaps weren't scored.", "properties": {"barrier for holes": {"bar": "missed, with values 0.38 eV off on average against a bar of 0.34, though its error in a change is 0.17 where predicting no change has 0.49", "least_change_taken_as_resolved": "0.65 eV"}}, "failed": {"barrier for electrons": "an error in a change of 0.34 eV, against a bar of 0.17 and 0.33 for predicting no change"}}, "limits": "The atoms are at rest and the interfaces abrupt. Each layer is taken as coherent and uniform, whether or not it could be grown so. This method's gaps are mostly too small, by up to about 0.3 eV in cubic III–V compounds, 0.5 in cubic II–VI ones and 0.9 in ZnO, so it can close a narrow gap that is really open. Real interfaces between families mix and dope each other, which is left out. Against the centre of the top levels in cells of 256 atoms, in r²SCAN without spin–orbit coupling, an alloy's valence edge was mostly within 0.04 eV, but up to 0.12 too low in alloys of very unlike anions, whose highest, partly localised level lay up to 0.18 above it. The small cell also mixes the valleys, so the conduction edge can lie 0.3 eV above the cell's lowest level, and is then uncertain by about 0.1.", "definition": "A barrier is the step in energy that a carrier meets in passing from the first layer into the second, as the mean of the superlattice's two interfaces. For electrons it is the second layer's conduction edge less the first's, and for holes the first layer's valence edge less the second's.", "barriers_eV": {"HSE06": {"electrons": 0.307, "holes": 2.04}, "HSE06 with spin–orbit coupling": {"electrons": 0.307, "holes": 2.143}}, "alignment_as_calculated": "of type I, with both carriers in the first layer, though its smaller barrier is near enough to zero for the method's error to change the type", "first_layer": {"material": "GaAs", "cell": "four atoms", "unstrained_a_by_Vegards_law_A": 5.651, "mean_strain_in_plane_percent": 0.0, "strain_along_growth_axis_percent": -0.0, "mean_tensile_stress_in_plane_GPa": -0.0, "mean_bond_lengths_A": {"Ga–As": 2.447}, "band_gap_eV": {"HSE06": 1.412, "HSE06 with spin–orbit coupling": 1.304}, "HSE06_valleys_above_conduction_edge_eV": {"Γ": [-0.0], "L": [0.35, 0.35, 0.35, 0.35], "Δ": [0.62, 0.62, 0.62], "X": [0.65, 0.65, 0.65]}, "r2SCAN_splitting_of_top_two_valence_bands_eV": 0.0, "structure_before_relaxing": {"cell_A": [[3.996, 0.0, 0.0], [0.0, 5.651, 0.0], [0.0, 0.0, 3.996]], "symbols": ["Ga", "As", "Ga", "As"], "positions_A": [[0.0, 0.0, 0.999], [0.0, 1.413, 2.997], [1.998, 2.826, 2.997], [1.998, 4.238, 0.999]]}, "structure_after_relaxing": {"cell_A": [[3.996, 0.0, 0.0], [0.0, 5.651, 0.0], [0.0, 0.0, 3.996]], "symbols": ["Ga", "As", "Ga", "As"], "positions_A": [[0.0, 0.0, 0.999], [0.0, 1.413, 2.997], [1.998, 2.826, 2.997], [1.998, 4.238, 0.999]]}}, "second_layer": {"material": "Zn0.375Mg0.625S", "cell": "one special quasirandom structure of 32 atoms", "unstrained_a_by_Vegards_law_A": 5.544, "mean_strain_in_plane_percent": 1.93, "strain_along_growth_axis_percent": -1.54, "mean_tensile_stress_in_plane_GPa": 2.2, "mean_bond_lengths_A": {"Mg–S": 2.453, "Zn–S": 2.366}, "band_gap_eV": {"HSE06": 3.759, "HSE06 with spin–orbit coupling": 3.755}, "HSE06_valleys_above_conduction_edge_eV": {"Γ": [0.0], "X": [0.72, 0.72, 0.71], "Δ": [0.91, 0.91, 0.89], "L": [1.47, 1.47, 1.61, 1.6]}, "splitting_of_top_two_valence_bands_from_its_parents_under_this_strain_eV": 0.156, "small_cells_own_highest_level_above_the_valence_edge_eV": 0.01, "structure_before_relaxing": {"cell_A": [[7.992, 0.0, 0.0], [0.0, 11.302, 0.0], [0.0, 0.0, 7.751]], "symbols": ["Zn", "S", "Zn", "S", "Mg", "S", "Zn", "S", "Zn", "S", "Mg", "S", "Zn", "S", "Mg", "S", "Mg", "S", "Mg", "S", "Mg", "S", "Mg", "S", "Zn", "S", "Mg", "S", "Mg", "S", "Mg", "S"], "positions_A": [[0.0, 0.0, 0.969], [0.0, 1.413, 2.907], [1.998, 2.826, 2.907], [1.998, 4.238, 0.969], [0.0, 0.0, 4.844], [0.0, 1.413, 6.782], [1.998, 2.826, 6.782], [1.998, 4.238, 4.844], [0.0, 5.651, 0.969], [0.0, 7.064, 2.907], [1.998, 8.476, 2.907], [1.998, 9.889, 0.969], [0.0, 5.651, 4.844], [0.0, 7.064, 6.782], [1.998, 8.476, 6.782], [1.998, 9.889, 4.844], [3.996, 0.0, 0.969], [3.996, 1.413, 2.907], [5.994, 2.826, 2.907], [5.994, 4.238, 0.969], [3.996, 0.0, 4.844], [3.996, 1.413, 6.782], [5.994, 2.826, 6.782], [5.994, 4.238, 4.844], [3.996, 5.651, 0.969], [3.996, 7.064, 2.907], [5.994, 8.476, 2.907], [5.994, 9.889, 0.969], [3.996, 5.651, 4.844], [3.996, 7.064, 6.782], [5.994, 8.476, 6.782], [5.994, 9.889, 4.844]]}, "structure_after_relaxing": {"cell_A": [[7.992, 0.0, 0.0], [0.0, 11.302, 0.0], [0.0, 0.0, 7.72]], "symbols": ["Zn", "S", "Zn", "S", "Mg", "S", "Zn", "S", "Zn", "S", "Mg", "S", "Zn", "S", "Mg", "S", "Mg", "S", "Mg", "S", "Mg", "S", "Mg", "S", "Zn", "S", "Mg", "S", "Mg", "S", "Mg", "S"], "positions_A": [[0.03, 0.028, 0.966], [0.049, 1.457, 2.835], [1.965, 2.845, 2.869], [1.996, 4.256, 0.964], [0.029, 0.02, 4.826], [0.05, 1.456, 6.815], [1.966, 2.845, 6.779], [1.932, 4.184, 4.824], [0.021, 5.596, 0.96], [0.014, 6.95, 2.894], [1.986, 8.41, 2.883], [1.935, 9.933, 0.968], [0.026, 5.584, 4.82], [0.014, 6.951, 6.749], [1.985, 8.413, 6.773], [2.0, 9.874, 4.826], [3.966, 0.03, 0.965], [3.93, 1.526, 2.893], [6.001, 2.851, 2.868], [5.99, 4.36, 0.964], [3.967, 0.029, 4.824], [3.93, 1.525, 6.756], [6.001, 2.85, 6.781], [6.064, 4.282, 4.824], [3.974, 5.608, 0.965], [3.999, 7.019, 2.844], [6.025, 8.429, 2.878], [6.057, 9.979, 0.966], [3.988, 5.576, 4.825], [3.997, 7.019, 6.805], [6.023, 8.427, 6.777], [5.993, 9.916, 4.827]]}}, "superlattice_before_relaxing": {"cell_A": [[7.992, 0.0, 0.0], [0.0, 11.302, 0.0], [0.0, 0.0, 31.423]], "symbols": ["Ga", "As", "Ga", "As", "Ga", "As", "Ga", "As", "Ga", "As", "Ga", "As", "Ga", "As", "Ga", "As", "Ga", "As", "Ga", "As", "Ga", "As", "Ga", "As", "Ga", "As", "Ga", "As", "Ga", "As", "Ga", "As", "Ga", "As", "Ga", "As", "Ga", "As", "Ga", "As", "Ga", "As", "Ga", "As", "Ga", "As", "Ga", "As", "Ga", "As", "Ga", "As", "Ga", "As", "Ga", "As", "Ga", "As", "Ga", "As", "Ga", "As", "Ga", "As", "Zn", "S", "Zn", "S", "Mg", "S", "Zn", "S", "Zn", "S", "Mg", "S", "Zn", "S", "Mg", "S", "Mg", "S", "Mg", "S", "Mg", "S", "Mg", "S", "Zn", "S", "Mg", "S", "Mg", "S", "Mg", "S", "Zn", "S", "Zn", "S", "Mg", "S", "Zn", "S", "Zn", "S", "Mg", "S", "Zn", "S", "Mg", "S", "Mg", "S", "Mg", "S", "Mg", "S", "Mg", "S", "Zn", "S", "Mg", "S", "Mg", "S", "Mg", "S"], "positions_A": [[0.0, 0.0, 0.999], [0.0, 1.413, 2.997], [1.998, 2.826, 2.997], [1.998, 4.238, 0.999], [0.0, 0.0, 4.995], [0.0, 1.413, 6.993], [1.998, 2.826, 6.993], [1.998, 4.238, 4.995], [0.0, 0.0, 8.991], [0.0, 1.413, 10.989], [1.998, 2.826, 10.989], [1.998, 4.238, 8.991], [0.0, 0.0, 12.987], [0.0, 1.413, 14.984], [1.998, 2.826, 14.984], [1.998, 4.238, 12.987], [0.0, 5.651, 0.999], [0.0, 7.064, 2.997], [1.998, 8.476, 2.997], [1.998, 9.889, 0.999], [0.0, 5.651, 4.995], [0.0, 7.064, 6.993], [1.998, 8.476, 6.993], [1.998, 9.889, 4.995], [0.0, 5.651, 8.991], [0.0, 7.064, 10.989], [1.998, 8.476, 10.989], [1.998, 9.889, 8.991], [0.0, 5.651, 12.987], [0.0, 7.064, 14.984], [1.998, 8.476, 14.984], [1.998, 9.889, 12.987], [3.996, 0.0, 0.999], [3.996, 1.413, 2.997], [5.994, 2.826, 2.997], [5.994, 4.238, 0.999], [3.996, 0.0, 4.995], [3.996, 1.413, 6.993], [5.994, 2.826, 6.993], [5.994, 4.238, 4.995], [3.996, 0.0, 8.991], [3.996, 1.413, 10.989], [5.994, 2.826, 10.989], [5.994, 4.238, 8.991], [3.996, 0.0, 12.987], [3.996, 1.413, 14.984], [5.994, 2.826, 14.984], [5.994, 4.238, 12.987], [3.996, 5.651, 0.999], [3.996, 7.064, 2.997], [5.994, 8.476, 2.997], [5.994, 9.889, 0.999], [3.996, 5.651, 4.995], [3.996, 7.064, 6.993], [5.994, 8.476, 6.993], [5.994, 9.889, 4.995], [3.996, 5.651, 8.991], [3.996, 7.064, 10.989], [5.994, 8.476, 10.989], [5.994, 9.889, 8.991], [3.996, 5.651, 12.987], [3.996, 7.064, 14.984], [5.994, 8.476, 14.984], [5.994, 9.889, 12.987], [0.03, 0.028, 16.949], [0.049, 1.457, 18.819], [1.965, 2.845, 18.853], [1.996, 4.256, 16.947], [0.029, 0.02, 20.809], [0.05, 1.456, 22.798], [1.966, 2.845, 22.762], [1.932, 4.184, 20.807], [0.021, 5.596, 16.944], [0.014, 6.95, 18.877], [1.986, 8.41, 18.867], [1.935, 9.933, 16.952], [0.026, 5.584, 20.804], [0.014, 6.951, 22.732], [1.985, 8.413, 22.756], [2.0, 9.874, 20.81], [3.966, 0.03, 16.948], [3.93, 1.526, 18.876], [6.001, 2.851, 18.852], [5.99, 4.36, 16.947], [3.967, 0.029, 20.808], [3.93, 1.525, 22.739], [6.001, 2.85, 22.764], [6.064, 4.282, 20.808], [3.974, 5.608, 16.948], [3.999, 7.019, 18.828], [6.025, 8.429, 18.862], [6.057, 9.979, 16.95], [3.988, 5.576, 20.809], [3.997, 7.019, 22.789], [6.023, 8.427, 22.76], [5.993, 9.916, 20.81], [0.03, 0.028, 24.669], [0.049, 1.457, 26.538], [1.965, 2.845, 26.572], [1.996, 4.256, 24.667], [0.029, 0.02, 28.529], [0.05, 1.456, 30.518], [1.966, 2.845, 30.482], [1.932, 4.184, 28.527], [0.021, 5.596, 24.663], [0.014, 6.95, 26.597], [1.986, 8.41, 26.587], [1.935, 9.933, 24.671], [0.026, 5.584, 28.524], [0.014, 6.951, 30.452], [1.985, 8.413, 30.476], [2.0, 9.874, 28.53], [3.966, 0.03, 24.668], [3.93, 1.526, 26.596], [6.001, 2.851, 26.571], [5.99, 4.36, 24.667], [3.967, 0.029, 28.528], [3.93, 1.525, 30.459], [6.001, 2.85, 30.484], [6.064, 4.282, 28.528], [3.974, 5.608, 24.668], [3.999, 7.019, 26.548], [6.025, 8.429, 26.581], [6.057, 9.979, 24.67], [3.988, 5.576, 28.528], [3.997, 7.019, 30.509], [6.023, 8.427, 30.48], [5.993, 9.916, 28.53]]}, "superlattice_after_relaxing": {"cell_A": [[7.992, 0.0, 0.0], [0.0, 11.302, 0.0], [0.0, 0.0, 31.423]], "symbols": ["Ga", "As", "Ga", "As", "Ga", "As", "Ga", "As", "Ga", "As", "Ga", "As", "Ga", "As", "Ga", "As", "Ga", "As", "Ga", "As", "Ga", "As", "Ga", "As", "Ga", "As", "Ga", "As", "Ga", "As", "Ga", "As", "Ga", "As", "Ga", "As", "Ga", "As", "Ga", "As", "Ga", "As", "Ga", "As", "Ga", "As", "Ga", "As", "Ga", "As", "Ga", "As", "Ga", "As", "Ga", "As", "Ga", "As", "Ga", "As", "Ga", "As", "Ga", "As", "Zn", "S", "Zn", "S", "Mg", "S", "Zn", "S", "Zn", "S", "Mg", "S", "Zn", "S", "Mg", "S", "Mg", "S", "Mg", "S", "Mg", "S", "Mg", "S", "Zn", "S", "Mg", "S", "Mg", "S", "Mg", "S", "Zn", "S", "Zn", "S", "Mg", "S", "Zn", "S", "Zn", "S", "Mg", "S", "Zn", "S", "Mg", "S", "Mg", "S", "Mg", "S", "Mg", "S", "Mg", "S", "Zn", "S", "Mg", "S", "Mg", "S", "Mg", "S"], "positions_A": [[0.009, 0.066, 1.087], [-0.004, 1.563, 3.015], [1.997, 2.969, 3.016], [1.997, 4.293, 0.971], [-0.002, 0.136, 5.007], [-0.001, 1.553, 7.004], [1.997, 2.968, 7.011], [1.997, 4.383, 5.012], [0.0, 0.14, 9.001], [-0.001, 1.547, 11.002], [1.999, 2.961, 11.021], [1.997, 4.374, 9.017], [-0.001, 0.148, 13.008], [-0.002, 1.507, 15.028], [2.001, 2.901, 14.963], [1.996, 4.387, 13.019], [-0.002, 5.682, 1.057], [0.002, 7.213, 2.976], [1.996, 8.638, 3.022], [1.995, 9.976, 1.0], [-0.001, 5.797, 4.986], [0.001, 7.201, 6.996], [1.997, 8.615, 7.022], [1.997, 10.027, 5.03], [0.001, 5.79, 8.998], [0.001, 7.209, 10.993], [1.999, 8.62, 11.014], [1.998, 10.03, 9.016], [0.002, 5.802, 12.99], [0.005, 7.115, 15.041], [1.986, 8.526, 14.942], [2.0, 10.033, 13.017], [3.983, 0.069, 1.081], [3.998, 1.561, 3.013], [5.993, 2.984, 3.04], [5.99, 4.318, 1.02], [3.996, 0.136, 5.004], [3.996, 1.555, 6.999], [5.994, 2.967, 7.022], [5.993, 4.384, 5.034], [3.995, 0.14, 8.993], [3.997, 1.545, 10.99], [5.993, 2.961, 11.009], [5.994, 4.378, 9.016], [3.998, 0.162, 13.004], [4.002, 1.53, 15.01], [5.994, 2.913, 14.926], [5.998, 4.392, 12.993], [3.995, 5.687, 1.084], [3.99, 7.214, 2.996], [5.993, 8.64, 2.995], [5.994, 9.996, 0.971], [3.996, 5.797, 4.999], [3.995, 7.203, 7.004], [5.994, 8.614, 7.016], [5.993, 10.021, 5.017], [3.995, 5.789, 9.001], [3.995, 7.205, 10.997], [5.993, 8.619, 11.017], [5.993, 10.029, 9.014], [3.996, 5.805, 13.0], [3.992, 7.14, 15.04], [6.008, 8.525, 14.964], [5.992, 10.026, 13.027], [0.02, -0.035, 16.901], [0.058, 1.326, 18.833], [1.972, 2.716, 18.85], [2.001, 4.194, 16.972], [0.03, -0.127, 20.801], [0.056, 1.317, 22.782], [1.973, 2.706, 22.747], [1.932, 4.054, 20.803], [0.019, 5.568, 16.927], [0.007, 6.824, 18.922], [1.977, 8.265, 18.826], [1.931, 9.83, 16.921], [0.017, 5.443, 20.821], [0.006, 6.828, 22.734], [1.979, 8.286, 22.723], [2.005, 9.739, 20.767], [3.986, -0.101, 16.984], [3.943, 1.401, 18.9], [6.02, 2.719, 18.794], [5.994, 4.257, 16.877], [3.97, -0.104, 20.819], [3.942, 1.389, 22.747], [6.017, 2.714, 22.729], [6.054, 4.14, 20.766], [3.982, 5.581, 16.906], [3.998, 6.896, 18.858], [6.022, 8.275, 18.848], [6.068, 9.845, 16.942], [3.979, 5.443, 20.815], [3.992, 6.895, 22.78], [6.016, 8.3, 22.728], [5.992, 9.785, 20.778], [0.028, -0.11, 24.652], [0.056, 1.315, 26.529], [1.973, 2.707, 26.544], [1.996, 4.124, 24.647], [0.032, -0.132, 28.509], [0.067, 1.34, 30.493], [1.976, 2.774, 30.491], [1.932, 4.048, 28.486], [0.017, 5.465, 24.656], [0.004, 6.818, 26.59], [1.977, 8.273, 26.536], [1.939, 9.801, 24.636], [0.019, 5.43, 28.506], [0.001, 6.873, 30.405], [1.987, 8.324, 30.444], [2.0, 9.738, 28.473], [3.967, -0.101, 24.676], [3.94, 1.386, 26.615], [6.016, 2.708, 26.542], [5.99, 4.216, 24.639], [3.962, -0.12, 28.544], [3.923, 1.37, 30.503], [6.006, 2.7, 30.46], [6.051, 4.135, 28.501], [3.975, 5.479, 24.654], [3.993, 6.885, 26.54], [6.016, 8.292, 26.533], [6.052, 9.844, 24.635], [3.975, 5.431, 28.507], [3.996, 6.92, 30.47], [6.005, 8.338, 30.412], [5.991, 9.795, 28.459]]}, "run_times": ["r²SCAN+rVV10 relaxation of a strained layer in VASP, 2 runs (4 to 32 atoms): 31 to 1,756 s each on 16 vCPUs (AMD EPYC).", "r²SCAN and HSE06 levels of a strained layer in VASP, 2 runs (4 to 32 atoms): 118 to 1,343 s each on 16 vCPUs (AMD EPYC).", "r²SCAN levels of a strained layer, without and with spin–orbit coupling, in VASP, 2 runs (4 to 32 atoms): 30 to 530 s each on 16 vCPUs (AMD EPYC).", "r²SCAN relaxation of the superlattice in VASP (128 atoms): 2,634 s on 60 vCPUs (Intel Xeon)."]}